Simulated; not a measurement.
{"formula": "CuAg6Zn5", "space_group": "Immm", "property": "plasma frequency and Fermi velocity", "method": {"name": "r²SCAN", "program": "The DFT code and BoltzTraP2 26.3.1", "known_error": "In our tests on 28 metals, its plasma frequencies missed the measured ones by 13% in the median and were mostly too high, most of all in the magnets Fe and FeSn, at 1.7 and 2.6 times the measured."}, "notes": ["BoltzTraP2 interpolated the bands from 4063 irreducible k-points. The sums over the Fermi surface are at 300 K, without spin–orbit coupling. The plasma frequency is Drude's, unscreened. All electrons are taken to have one mean free path λ, which isn't calculated. Correlations that make electrons heavier are left out."], "values": {"plasma_frequency_eV": 8.44, "rms_fermi_velocity_1e5_m_per_s": 12.8, "resistivity_times_mean_free_path_1e-16_ohm_m2": 9.2, "lowest_plasma_frequency_eV": 8.07, "highest_plasma_frequency_eV": 8.87, "resistivity_times_mean_free_path_along_best_axis_1e-16_ohm_m2": 8.4, "resistivity_times_mean_free_path_along_worst_axis_1e-16_ohm_m2": 9.72}, "structure": {"cell": {"a": 4.107, "b": 7.276, "c": 12.33}, "sites": [["Cu", "2a", 0, 0, 0], ["Ag", "4h", 0, 0.25, 0.5], ["Ag", "8l", 0, 0.2496, 0.1659], ["Zn", "2d", 0.5, 0, 0.5], ["Zn", "4i", 0, 0, 0.3317], ["Zn", "4j", 0.5, 0, 0.1623]], "relaxed_in": "r²SCAN", "starting_structure": "a calculated one from the Alexandria database"}, "ground_state": {"method": "r²SCAN", "program": "dft", "energy_above_hull_meV_per_atom": 51, "magnetic_order": "none"}, "notes_on_the_results": {"notes": ["The plasma frequency is 8.87 eV along a, 8.37 along b and 8.07 along c, with a root mean square of 8.44. On their own k-mesh, these sums have 0.26 states per eV and atom at the Fermi level.", "The resistivity times λ is 8.40 × 10⁻¹⁶ Ω m² along a, 9.61 along b and 9.72 along c, with a harmonic mean of 9.20."]}, "run_times": {"this_property": ["r²SCAN single point with band energies, 14 runs (12 atoms, 240 k-points): from 9 s (bands at 77 k-points) to 36 s (bands at 812 k-points) on 16 vCPUs, summing to 5.7 min.", "BoltzTraP2, band interpolation and Boltzmann transport, 4 runs (12 atoms, 6 bands): from 11 s (77 irreducible k-points) to 20 s (1,319 irreducible k-points) on 4 vCPUs (AMD EPYC), summing to 56 s.", "BoltzTraP2, band interpolation and Boltzmann transport (12 atoms, 6 bands, 4,063 irreducible k-points): 87 s on 32 vCPUs (AMD EPYC).", "Together these used 2.4 vCPU-hours."]}}